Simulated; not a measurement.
{"formula": "SrTl", "space_group": "Pm-3m", "property": "orbital make-up of the electronic states", "method": {"name": "r²SCAN, with Löwdin's projections of the states", "program": "our DFT code", "known_error": "In our tests on 61 crystals, our DFT code and VASP agreed within 0.05 eV on a centre and 1 point on a share nine times in ten, but another choice of orbitals often changes a share by 10 to 60% of itself, and typically moves a centre by 0.1 eV, or by 0.3 for an early metal's d and 0.7 for a metal's p."}, "notes": ["Our DFT code projects the states on free atoms' orbitals, made orthogonal by Löwdin's method, and our own script averages over energy, so counts and shares are approximate.", "A shell's centre is the mean energy of the middle 80% of its filled states, over all its element's atoms, and its marks are the means around their 10% and 90% points. Its count includes its share of the bonds, so a formally empty shell has one too.", "Energies are from the Fermi level, and states are counted down to −17 eV. A shell may have gaps between its marks, so its centre is a mean and needn't be a level. Weight in a distant band can pull a mark far out, and the centre too.", "Densities of states are of both spins, and are converged to about 5%, except beside narrow peaks and in dips. Those at the Fermi level are averaged over about 0.1 eV, so beside a steep edge they take in its tail.", "The rest of the states lies in shells that aren't named, such as most elements' outer s, or in no orbital, as between the atoms. Most metals' empty p shells aren't projected on, so their neighbours' counts and shares take in part of that weight.", "The empty d shell of Sr is projected on for the shares, and not for the counts.", "The d shell of Sr is wide enough to take in part of the neighbours' states, so its weight at the Fermi level can be too high.", "These states are calculated without spin–orbit coupling, which would split Tl 6p."], "caution": "The crystal's structure or ground state is in some doubt; see the notes after the results.", "values": {"filled_shells": {"Tl 6s": {"electrons_per_atom": 1.7, "centre_eV": -6.5, "lower_mark_eV": -7.3, "upper_mark_eV": -4.4}, "Tl 6p": {"electrons_per_atom": 2.6, "centre_eV": -1.19, "lower_mark_eV": -3.3, "upper_mark_eV": -0.3}}, "states_at_the_fermi_level_per_eV_per_atom": 0.52, "mean_states_per_eV_per_atom_in_ranges_from_the_fermi_level": {"−1.5 to 0 eV": 0.74, "−0.3 to 0 eV": 0.55, "0 to 0.3 eV": 0.5, "0 to 1.5 eV": 0.52}, "shares_at_the_fermi_level_percent": {"Tl 6p": 58, "Sr 4d": 34, "Tl 6s": 4, "the rest": 5}, "states_at_the_fermi_level_per_eV_per_atom_of_its_element": {"Sr 4d": 0.35, "Tl 6s": 0.044, "Tl 6p": 0.6}}, "structure": {"cell": {"a": 4.065}, "sites": [["Sr", "1a", 0, 0, 0], ["Tl", "1b", 0.5, 0.5, 0.5]], "relaxed_in": "r²SCAN", "starting_structure": "a measured one from the Crystallography Open Database"}, "ground_state": {"method": "r²SCAN", "program": "our DFT code", "energy_above_hull_meV_per_atom": 0, "magnetic_order": "none"}, "notes_on_the_results": {"notes": ["Within 1.5 eV of the Fermi level the density of states, per eV and atom and averaged over about 0.1 eV, is highest (1.23) at −1.30 eV. It stays above half of that from −1.53 to −0.58 eV, which reaches beyond those 1.5 eV. Within 1.5 eV of the Fermi level it is lowest (0.50) at +0.20 eV.", "The remaining notes are on the crystal's structure and ground state.", "Learned potentials relaxed some other structures of this formula and put them higher, and DFT didn't calculate them, so one may still be lower."]}, "run_times": {"this_property": ["Our DFT code, r²SCAN single point with density of states, 2 runs (2 atoms, 9×9×9 k-mesh, 16×16×16 k-mesh for the density of states): 5 s each on 4 vCPUs (AMD EPYC).", "Of these, the runs added for the analysis of the shells (methods run: r²SCAN) used 20 vCPU-seconds.", "Of these, the runs added for the analysis of the Fermi level (methods run: r²SCAN) used 20 vCPU-seconds.", "A calculation may also rest on runs that weren't added for it."]}}